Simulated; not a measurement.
{"title": "The resistivity that dilute Sc adds to W", "method": "Plane-wave PAW DFT in our DFT code, at 570 eV with a Fermi–Dirac smearing of 0.1 eV. In a small cell of 64 sites, r²SCAN relaxed each defect from one or more shaken starts with no symmetry, and the lowest end was searched for lower electronic and magnetic states in each functional but LAK, which is run without spin, and only where r²SCAN finds no moment. A moment that gains under 0.01 eV is dropped. That form, and up to two within 0.2 eV of it, were then relaxed with their symmetry held in a large cell of 216 sites at the crystal's own lattice, which chose between them. The resistivity is that of a lone defect in the infinite metal, to all orders in the large cell's self-consistent potential (on 4×4×4 k-points), and is averaged over its equivalent sites and orientations. One at.% is one defect for each 100 of the crystal's atoms. PBEsol, RPBE and LAK take the same structure, scaled to their own volume of the crystal. It's the cold, dilute limit, with no phonons, clusters or Kondo effect, and with no spin–orbit coupling unless that is named.", "our tests": "In our r²SCAN tests on about ten symmetric defects in six good metals, a denser mesh or a smearing of 0.04 eV changed the resistivity by at most 2%, and a cell of half the size by at most 4% (or 5% for one very weak scatterer). On 28 impurities' places, about twice as many fresh starts of the same kinds found nothing lower by more than about 0.01 eV, but other kinds of start often did. The functionals' spread is no bound on the error. Where H, B, C, N, O, F, P, S, Cl or Ar stands for a host atom, it was also searched from farther off that site. That found a lower form or pair at about one site in five, as their records say. Other guests had that search only in a few roomy hosts. About 600 of the searched sites also had a wider search in VASP, which led to a still lower form or pair at about 4% of them, so some of the rest probably have one too.", "lab check": "This method passed its lab check on elemental metals. The main method differed from the measured residual resistivities of 67 solutes and vacancies, in 12 elemental metals, by 30% on average, where our limit for passing is 35%. The 6 vacancies were off by a factor of 1.6 on average (5 too high), and the 12 solutes in cobalt by a factor of 1.6 on average (11 too low). The worst was a magnetic solute, too low by a factor of 4.9 in r²SCAN, but within a quarter in three other functionals. The main method differed from 6 less certain values, among them Ru's only two, by a factor of 2.3 on average. We found no measurement for Rh, Ir or a compound.", "host": {"formula": "W", "structure": "bcc", "space group": "Im-3m (229)", "a, b and c in r²SCAN, Å": [3.169, 3.169, 3.169]}, "defects": [{"defect": "Sc on the W site", "the added resistivity in the dilute limit, in µΩ·cm per at.%, as a mean over directions": {"r²SCAN": 3.78, "PBEsol": 2.87, "RPBE": 3.38, "LAK": 5.85}, "the methods' range, as % of their mean": 75, "that resistivity from the small cell, in r²SCAN": {"relaxed": 3.75, "with the host's atoms left on their sites": 3.2, "relaxed, with spin–orbit coupling": 5.85}, "the relaxed defect, in r²SCAN": {"nearest atoms' distances from it, Å (and those of their sites in the perfect crystal)": ["8 W at 2.79 (2.74)", "6 W at 3.16 (3.17)"], "largest move of a host atom, Å": 0.04, "swelling of the crystal at a fixed number of sites, Å³, from the stress": 2.5, "Bader charge, e": 1.4}, "search": {"starts": 1}, "doubts": ["Some of these results are doubtful; see the notes after them."], "notes_on_the_results": {"doubts": ["Spin–orbit coupling, which these values lack, raises the small cell's by 56%."]}}], "series": ["The resistivity of Sc in place of an atom in conductors for wiring", "The resistivity of foreign atoms on the W site of W"], "structures, in r²SCAN": {"crystal": {"primitive vectors, Å": [[-1.5845, 1.5845, 1.5845], [1.5845, -1.5845, 1.5845], [1.5845, 1.5845, -1.5845]], "atoms, Å": ["W 0 0 0"], "supercell, in primitive vectors": [[6, 0, 0], [0, 6, 0], [0, 0, 6]]}, "Sc on the W site": {"place in the crystal, Å": [0.0, 0.0, 0.0], "nearest atoms, from there": ["Sc 0 0 0", "W 1.61 1.61 -1.61", "W -1.61 -1.61 1.61", "W 1.61 -1.61 1.61", "W -1.61 1.61 -1.61", "W -1.61 1.61 1.61", "W 1.61 1.61 1.61", "W 1.61 -1.61 -1.61", "W -1.61 -1.61 -1.61", "W 3.164 0 0", "W -3.164 0 0", "W 0 3.164 0", "W 0 0 3.164", "W 0 -3.164 0", "W 0 0 -3.164", "W 0 -3.175 3.175", "W 0 3.175 -3.175", "W -3.175 0 3.175", "W 3.175 3.175 0", "W 3.175 0 3.175", "W -3.175 3.175 0", "W 0 3.175 3.175", "W 0 -3.175 -3.175", "W 3.175 0 -3.175", "W 3.175 -3.175 0", "W -3.175 0 -3.175", "W -3.175 -3.175 0"]}}, "run_times": ["r²SCAN relaxation of the perfect crystal in our DFT code (1 atoms): 5 s on 8 vCPUs (AMD EPYC).", "r²SCAN relaxations from several starts, without symmetry, in our DFT code (64 atoms): 1,371 s on 16 vCPUs (AMD EPYC 9755).", "r²SCAN search for lower electronic states in our DFT code (64 atoms): 665 s on 16 vCPUs (AMD EPYC).", "PBEsol stresses of the perfect crystal, for its volume, in our DFT code (1 atoms): 7 s on 8 vCPUs (AMD EPYC).", "PBEsol search for lower electronic states in our DFT code (64 atoms): 118 s on 16 vCPUs (AMD EPYC).", "RPBE stresses of the perfect crystal, for its volume, in our DFT code (1 atoms): 7 s on 8 vCPUs (AMD EPYC).", "RPBE search for lower electronic states in our DFT code (64 atoms): 250 s on 16 vCPUs (Intel Xeon 6975P-C).", "r²SCAN relaxation in our DFT code (216 atoms): 130 s on 16 vCPUs (AMD EPYC).", "r²SCAN residual resistivity in our DFT code, 3 runs (64 to 216 atoms): 124 to 320 s each on 16 vCPUs (AMD EPYC, AMD EPYC 9755, Intel Xeon).", "PBEsol residual resistivity in our DFT code (216 atoms): 736 s on 16 vCPUs (AMD EPYC 9755).", "RPBE residual resistivity in our DFT code (216 atoms): 768 s on 16 vCPUs (AMD EPYC 9755).", "LAK stresses of the perfect crystal, for its volume, in our DFT code (1 atoms): 7 s on 8 vCPUs (AMD EPYC).", "LAK residual resistivity in our DFT code, in which at least one calculation stopped for want of memory: 337 s on 16 vCPUs (Intel Xeon 6975P-C).", "LAK residual resistivity in our DFT code (216 atoms): 25 s on one H100.", "r²SCAN+SOC residual resistivity in our DFT code (64 atoms): 451 s on 16 vCPUs (Intel Xeon 6975P-C).", "r²SCAN single point on the perfect supercell in our DFT code, 2 runs (64 to 216 atoms): 17 to 57 s each on 16 vCPUs (AMD EPYC).", "PBEsol single point on the perfect supercell in our DFT code (216 atoms): 54 s on 16 vCPUs (AMD EPYC).", "RPBE single point on the perfect supercell in our DFT code (216 atoms): 72 s on 16 vCPUs (AMD EPYC).", "r²SCAN stresses of the perfect crystal, for its volume, in our DFT code (1 atoms): 6 s on 8 vCPUs (AMD EPYC)."]}